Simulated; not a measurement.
{"formula": "CsKCdF4", "space_group": "I4mm", "property": "band gap", "method": {"name": "HSE06, without phonons or spin–orbit coupling, but for the values that name the coupling", "program": "dft"}, "notes": ["Coordinates of k are in the reciprocal axes of the conventional cell."], "structure": {"cell": {"a": 4.428, "c": 14.052}, "sites": [["Cs", "2a", 0, 0, 0], ["K", "2a", 0, 0, 0.2879], ["Cd", "2a", 0, 0, 0.6475], ["F", "2a", 0, 0, 0.4888], ["F", "2a", 0, 0, 0.8034], ["F", "4b", 0, 0.5, 0.1574]], "relaxed_in": "r²SCAN", "starting_structure": "a calculated one from the Alexandria database"}, "values": {"band_gap_eV": 6.01, "gap_type": "indirect", "valence_top_at": "zone-boundary point k = (0.5, 0.5, 0.5)", "conduction_bottom_at": "Γ", "least_direct_gap_eV": 6.92, "least_direct_gap_at": "Γ", "band_gap_with_spin_orbit_eV": 6.0}, "ground_state": {"method": "r²SCAN", "program": "dft", "energy_above_hull_meV_per_atom": 32, "band_gap_eV": 4.76, "magnetic_order": "none"}, "notes_on_the_results": {"notes": ["The gap with spin–orbit coupling is HSE06's, less the 0.01 eV that the coupling takes from the gap in r²SCAN on this structure."], "on_the_method": {"known_error": "In our tests on 19 halides to which it gave over 6 eV, HSE06 was 2 eV narrower than the measured gap on average."}}, "run_times": {"this_property": ["HSE06 single point with band energies (7 atoms, 75 k-points, bands at 3 k-points): 9 s on 16 vCPUs (Intel Xeon).", "r²SCAN+SOC single point with band energies (7 atoms, 75 k-points, with a search for the band edges over many further k-points): 15 s on 16 vCPUs (Intel Xeon).", "Together these used 6.4 vCPU-minutes.", "Of these, the runs added for a study of the band edges with spin–orbit coupling (methods run: r²SCAN+SOC) used 4.0 vCPU-minutes.", "A calculation may also rest on runs that weren't added for it."]}}